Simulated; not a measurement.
{"formula": "FeGeAsO", "space_group": "P4/nmm", "property": "Bader charges", "method": {"name": "r²SCAN+rVV10, with Bader's analysis of the density", "program": "our DFT code", "known_error": "In our tests on over 100 crystals, our DFT code's and VASP's mean charges of an element differed by 0.01 e in the median, and by about 0.3 e at most, in perchlorates, where our DFT code's match a calculation with all the electrons."}, "notes": ["A Bader charge is not an oxidation state: in a salt it's usually smaller, and in an alloy it also counts how the atoms share the space.", "Our own script averages the atoms' charges, and gives any maximum of the density on a bond between two like atoms of a non-metal or metalloid to those atoms.", "Electrons between the atoms, as in an electride, count as an atom's unless the density has a maximum there.", "The remaining notes are on the crystal's structure and ground state.", "r²SCAN+rVV10 can give a metal moments that are too large, or that the real one lacks, and can choose the wrong order."], "caution": "The crystal's structure or ground state is in some doubt; see the notes after the results.", "structure": {"origin_choice": 2, "cell": {"a": 4.118, "c": 8.888}, "sites": [["Fe", "2c", 0.25, 0.25, 0.4969], ["Ge", "2a", 0.75, 0.25, 0], ["As", "2c", 0.25, 0.25, 0.8326], ["O", "2b", 0.75, 0.25, 0.5]], "relaxed_in": "r²SCAN+rVV10", "starting_structure": "a calculated one from the Open Quantum Materials Database"}, "values": {"mean_charges_e": {"Fe": 1.34, "Ge": 0.3, "As": -0.31, "O": -1.33}, "mean_basin_volumes_Å3": {"Fe": 13.8, "Ge": 19.0, "As": 27.4, "O": 15.2}}, "ground_state": {"method": "r²SCAN+rVV10", "program": "our DFT code", "energy_above_hull_meV_per_atom": 460, "magnetic_order": "antiferromagnetic"}, "notes_on_the_results": {"notes": ["The remaining notes are on the crystal's structure and ground state.", "In its magnetic order, a distortion strains the crystal by up to 0.4%, which is averaged out in the structure that is given."]}, "run_times": {"this_property": ["Our DFT code, r²SCAN+rVV10 single point with Bader charges (16 atoms, 288 k-points, spin-polarised): 65 s on 16 vCPUs (AMD EPYC)."]}}